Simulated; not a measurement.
{"formula": "RbOH", "space_group": "Cmc2_1", "property": "large polarons", "method": {"name": "r²SCAN, by Fröhlich's model and Feynman's solution of it, from the band masses, the Born charges and the vibrations at Γ", "program": "dft", "known_error": "In our tests on six simple semiconductors and halides, the electrons' coupling lay within 20% of the value that follows from measurements in five (listed by Devreese, arXiv:cond-mat/0004497) and was half of it in CuCl (whose measured phonon we took from memory), and holes, edges of d or f bands and compounds of Pb, Bi or Po weren't tested."}, "notes": ["Masses are in electron masses, at the polar phonons' energy from each band edge, and α is the Fröhlich coupling. The model leaves out short-range forces, which can trap a carrier whatever its α.", "The remaining notes are on the crystal's structure and ground state.", "The gap in r²SCAN is typically 20 to 30% too narrow, by our tests."], "caution": "Some of these results are doubtful; see the notes after them.", "values": {"electron_frohlich_coupling": 3.64, "electron_polaron_binding_meV": 137, "electron_polaron_mass_m_e": 0.93, "hole_frohlich_coupling": 10.6, "hole_polaron_binding_meV": null, "hole_polaron_mass_m_e": null, "mean_longitudinal_polar_phonon_meV": 36}, "structure": {"cell": {"a": 4.121, "b": 10.845, "c": 4.217}, "sites": [["Rb", "4a", 0, 0.1381, 0], ["O", "4a", 0, 0.3995, 0.0232], ["H", "4a", 0, 0.4656, 0.8678]], "relaxed_in": "r²SCAN", "starting_structure": "a calculated one from the Materials Project"}, "ground_state": {"method": "r²SCAN", "program": "dft", "energy_above_hull_meV_per_atom": 0, "magnetic_order": "none"}, "notes_on_the_results": {"notes": ["ε∞ is 2.47 and ε₀ is 8.55, and 1/ε∞ − 1/ε₀, as a mean over directions, is 0.287. The longitudinal polar modes that screen most lie at about 33 meV.", "Electrons, at Γ: the conductivity mass is 0.41, and α uses ⟨√m⟩² = 0.41. Summed over the polar modes, α is 3.64, and with a mean phonon of 36 meV the length √(ħ/2mω) is 16.1 Å. The polaron is bound by 137 meV, and its mass is 0.93.", "Holes, at Γ: the conductivity mass is 2.8, and α uses ⟨√m⟩² = 3.5. Summed over the polar modes, α is 10.58, and with a mean phonon of 36 meV the length √(ħ/2mω) is 5.6 Å. The polaron is bound by 525 meV, and its mass is 1700. With the band's anisotropy, the coupling is taken to add to the polaron's mass as α = 14.21 would in a round band. By direction and band, the masses run from about 1.6 to 25 or more, so one mass stands for them only roughly. The polaron's binding and mass count as no value, since so strongly coupled a carrier may well trap itself and hop, which a large polaron's model doesn't describe."]}, "run_times": {"this_property": ["r²SCAN DFPT Γ-point phonons, permittivity and Born charges with their ground state (6 atoms, 120 k-points, further k-points of its own for the field's response): 11 s on 16 vCPUs (AMD EPYC).", "r²SCAN single point with band energies, 4 runs (6 atoms, 120 k-points): from 5 s (bands at 7 k-points) to 7 s (bands at 56 k-points) on 4 vCPUs (AMD EPYC), summing to 24 s.", "Together these used 4.5 vCPU-minutes."]}}